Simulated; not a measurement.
{"formula": "Rb4K2BiAs", "space_group": "P-6m2", "property": "refractive index and optical absorption", "method": {"name": "r²SCAN with spin–orbit coupling, by independent particles, with the shift that would give HSE06's gap without the coupling, and without excitons, local fields or phonons", "program": "dft"}, "notes": ["Optical spectrum by independent particles, in the DFT code with r²SCAN and spin–orbit coupling, on the structure that r²SCAN+rVV10 relaxed, without excitons, local fields or phonons. Each transition is smeared by 0.1 eV, which limits how well an onset is placed.", "The remaining notes are on the crystal's structure and ground state.", "Without spin–orbit coupling, the gap in r²SCAN+rVV10 of a compound of Pb, Bi or Po can be far wider than the real one, as it is in PbTe and Bi₂Te₃.", "With spin–orbit coupling a gap in r²SCAN+rVV10 is usually too narrow, so it needn't be nearer the real one than the gap without."], "caution": "Some of these results are doubtful; see the notes after them.", "values": {"refractive_index_at_589_nm": null, "onset_of_direct_absorption_at_1_per_μm_eV": null}, "structure": {"cell": {"a": 6.041, "c": 11.082}, "sites": [["Rb", "2g", 0, 0, 0.3403], ["Rb", "2h", "1/3", "2/3", 0.1752], ["K", "1e", "2/3", "1/3", 0], ["K", "1f", "2/3", "1/3", 0.5], ["Bi", "1a", 0, 0, 0], ["As", "1d", "1/3", "2/3", 0.5]], "relaxed_in": "r²SCAN+rVV10", "starting_structure": "a calculated one from the Open Quantum Materials Database"}, "ground_state": {"method": "r²SCAN+rVV10", "program": "dft", "energy_above_hull_meV_per_atom": 12, "magnetic_order": "none"}, "notes_on_the_results": {"notes": ["Since the unshifted direct gap with the coupling is so narrow, none of the figures in these notes is given as a value.", "Every transition is moved up by 0.11 eV, which without the coupling would make the least direct gap 0.52 eV, as in HSE06. The coupling narrows r²SCAN's least direct gap by 0.32 eV, to 0.08 eV, which the shift makes 0.19 eV. The band gap is taken as 0.19 eV too, since the change in r²SCAN's would leave the one in HSE06 at 0.21 eV, above that direct gap.", "Averaged over polarisations, absorption reaches 1 per μm (10⁴ cm⁻¹) at 0.43 eV, which is 0.23 eV above the band gap of 0.19 eV, and 10 per μm at 1.52 eV. At 589 nm (2.10 eV) it is 25 per μm. The value at 589 nm is rough: near that height above the edge, a sum on this k-mesh without the coupling is up to 60% off the converged absorption. The absorption that is given below without the coupling is the converged one.", "Some polarisation reaches 1 per μm at 0.39 eV, and at 0.50 eV all of them do, a spread of 0.11 eV. By axis, it is first reached at 0.50 eV across c and 0.39 eV along c.", "Up to 7 eV, the mean ε₂, smoothed by 0.1 eV, has peaks of 6.5 at 1.8 eV, 7.2 at 3.3 eV and 2.3 at 6.6 eV.", "With the ions held, the mean permittivity is 8.67 in the static limit, for a long-wave index of 2.94 and a birefringence of 0.107. At 589 nm the mean refractive index is 2.27 (2.18 across c and 2.42 along c), with a birefringence of 0.239. That photon's energy lies above the direct gap, so the index there is the real part of a complex one, and can change fast with the wavelength. The mean index doesn't rise from 656 nm to 486, where it is 2.65 and 2.45, so it has no Abbe number.", "Sunlight (AM1.5G) offers 69.0 mA/cm² above the band gap of 0.19 eV, of which a film 500 nm thick on a mirror, with no reflection at its front, absorbs 66.3. With only the radiative loss of a perfect absorber with that gap, the film's efficiency would be 1.3%.", "Without the coupling, by the same functional and shift, absorption would reach 1 per μm at 0.69 eV, which is 0.26 eV above its band gap of 0.43 eV; the spread between polarisations would be 0.14 eV; at 589 nm the absorption would be 28 per μm and the index 2.47; the film's efficiency would be 10.2%.", "The shift exceeds the unshifted direct gap with the coupling, so the strength of the absorption near the edge is uncertain. The coupling could be strong enough here to have inverted the bands, which this crystal's symmetry wouldn't show. If it has, this isn't an ordinary insulator's spectrum. With the coupling the unshifted direct gap is under 0.15 eV. In this sum one k-point at so narrow a gap stands for its whole cell of the mesh, or is missed, so the absorption near the edge and the permittivity can be out several times over.", "The remaining notes are on the crystal's structure and ground state.", "Spin–orbit coupling takes the ground state's density of states at the Fermi level from 0.00 to 0.19 per eV per atom."], "on_the_method": {"known_error": "Our tests don't cover a spectrum that fails its checks."}}, "run_times": {"this_property": ["r²SCAN single point, 2 runs (8 atoms): 14 s (32 k-points) and 16 s (144 k-points) on 4 vCPUs (Intel Xeon).", "r²SCAN single point with band energies, 2 runs (8 atoms, 75 k-points): 16 s (bands at 21 k-points) and 25 s (bands at 56 k-points) on 4 vCPUs (Intel Xeon).", "HSE06 single point with band energies, 2 runs (8 atoms, 75 k-points): 61 s (bands at 3 k-points) and 77 s (bands at 5 k-points) on 16 vCPUs (Intel Xeon).", "r²SCAN+SOC single point with band energies (8 atoms, 75 k-points, with a search for the band edges over many further k-points): 11 s on 16 vCPUs (Intel Xeon).", "r²SCAN+SOC ground state and band symmetries (8 atoms, 4×4×4 k-mesh): 45 s on 16 vCPUs (Intel Xeon).", "r²SCAN+SOC single point with independent-particle optics (8 atoms, 108 k-points, 6,912-point k-mesh for the optics, 200 bands): 13 min on 16 vCPUs (Intel Xeon).", "r²SCAN single point with independent-particle optics (8 atoms, 108 k-points, 6,912-point k-mesh for the optics, 100 bands): 95 s on 16 vCPUs (Intel Xeon).", "r²SCAN single point with independent-particle optics (8 atoms, 144 k-points, 100 bands, k·p interpolation between the k-points): 44 s on 4 vCPUs (Intel Xeon).", "Together these used 4.8 vCPU-hours."]}}